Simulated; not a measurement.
{"property": "capture of carriers at a defect's level", "host": "diamond", "formula": "C", "space_group": "Fd-3m", "defect": "a vacancy of C next to an interstitial H", "symbol": "v_C–H_i", "level": "(+1/0)", "series": ["Capture at the levels of v_C–H_i in diamond", "Capture at the (+1/0) level of v_C in diamond, alone and with a neighbouring defect", "Capture at the (+1/0) level of H_i in diamond, alone and with a neighbouring defect"], "method": "Every value is calculated by DFT, and not measured, in our plane-wave PAW DFT code. Each is under its method's name: the screened hybrid HSE06; DD-r²SCAN, which is r²SCAN with a share of 1/ε∞ = 0.173 of unscreened exact exchange; the middle-range hybrid HISS; or plain r²SCAN, whose gap is too narrow. The cell has 216 sites, on r²SCAN's lattice, with a shifted 2×2×2 k-mesh and smooth cutoffs centred on 480 eV (HSE06 and HISS) and 510 eV (DD-r²SCAN and r²SCAN). Each charge's start came from a search of many sites, shapes and spins in r²SCAN and HSE06, on an earlier build. HSE06 relaxed those starts. To find two states that a downhill path joins, one charge's structure is then given the other charge and relaxed. Each method relaxed both states at those spins, and followed each along the line through the minima, with closed shells kept unpolarised. Lower electronic states were searched for at both minima's structures, and not at the other points. The points take a looser SCF tolerance than the default, which moved a test's energy by under 0.2 meV. Where the carrier leaves its orbital on the defect, the difference of the two curves is extended as a straight line. Levels have Kumagai and Oba's correction (Phys. Rev. B 89, 195205), and count from that method's own band edges. Cross-sections follow Alkauskas, Yan and Van de Walle (Phys. Rev. B 90, 075202), on each method's anharmonic curves. All take HSE06's electron–phonon coupling with the bands within 26 meV of the edge, uncorrected for the cell's charge, and a point charge's Sommerfeld factor at HSE06's harmonic mean mass. That analysis is by our own code. There is no spin–orbit coupling, dispersion term, vibrational entropy or narrowing of the gap by vibrations.", "lab_check": {"result": "This kind missed most of the marks that were set before it was compared with measurements. Only its levels passed. The figures are HSE06's, mostly for Si, Ge and GaN, and no gate oxide or silicon nitride was checked.", "levels": "Passed in HSE06 and DD-r²SCAN, and missed in the other two. 55 of 57 were found, and missed by 0.13 eV on average (10% of the gap), and by up to 0.67. DD-r²SCAN's missed by 0.13, HISS's by 0.18 and r²SCAN's by 0.28. Differences within a host missed by 0.14 eV, which is 90% of their mean size, though those over 0.2 eV had the right sign in 93% of pairs. The only three in oxides (Ga₂O₃ and ZnO) were all about 0.4 eV too shallow (34 to 71% of their depth). HSE06's gaps of GaN and AlN are 8% too narrow, and the other hybrids' 5 to 16% too wide. Oxides' gaps may be further off.", "relaxation_energies": "Missed. 20 were too large by 0.17 eV on average (53% of the measured mean), as an offset and not a factor, and the other hybrids' were larger still. In GaN about 0.07 eV of that comes from how the measured ones are defined. Changes within a host were good to 28%, and those over 0.1 eV had the right sign in 96% of pairs. Ten phonon energies were 37% too low, largely as they leave out the ions beyond the cell.", "light": "Missed. All 16 energies were too low, by 0.45 eV on average (17%; DD-r²SCAN's missed by 12% and HISS's by 11%) and by up to 1.3 in ZnO, though changes over 0.2 eV within a host all had the right sign. Ten widths in GaN were within 11% on average, but their order was unreliable.", "cross_sections": "Missed badly. 30 of 44 got a value. The 16 that release under three times their relaxation energy were off by a median factor of 10, and by up to 10⁵. The other 14 were off by a median factor of about 6,000, and by up to 10¹⁰ or more, nearly all too low, as were all 7 at attractive centres.", "barriers": "Missed. The cross-sections' own had a value for only 11, which missed by 0.02 eV on average, or as much as their size. Of the 16 classical barriers on the curves, 8 were under 0.1 eV, and the rest were 0.12 to 2.3 eV. So a high barrier or a small cross-section here doesn't show that the real capture is slow."}, "known_error": "A random sample, of 69 levels of 25 defects, was repeated in HSE06 in a cell about twice as large, at one k-point. In gaps over 2 eV the levels moved by 0.3% of the gap on average, the relaxation energies by 1.5% of their mean and the barriers by 5% of theirs. In narrower gaps those were 1.3%, 7% and 27%, the last mostly in a few cases. Cross-sections typically moved under twofold, but at worst by over 10⁵ (in Ge). By the later, fuller set of those repeats, about one in nine distances between the minima, and one in seven Huang–Rhys factors, moved by 10% or more. Searching 26 crossings in all coordinates changed their barriers by about 20% of their mean, and lowered 5 by over 0.1 eV. In a small cell, VASP's HSE06 repeated 172 sums of the two relaxation energies to 0.3% of their mean in the wider gaps, and to 0.5% in the narrower. In one more it ended in another electronic state, and was 55% higher. A barrier that rests on an extended curve is rough. Searching 61 defects again, with three times the random moves, found a lower state at 7 of their 183 stable charges (4%).", "definitions": "Q is the mass-weighted distance along the straight line from the higher charge's minimum (x = 0) to the lower's (x = 1). A charge's relaxation energy is its energy at the other's structure above its own minimum. Its phonon energy is from the cell's curvature along Q about that minimum, and its Huang–Rhys factor counts the phonons in its relaxation. A barrier on the curves is the least classical energy at which the two states meet, with the carrier at its band's edge. Tunnelling or a crossing off the line can make a real activation energy far lower, and a repulsive centre's field adds to it. Marcus's is (released − λ)²/4λ, for the mean relaxation energy λ, where the two are within twofold. A capture is inverted if it releases more than the final charge's relaxation energy. Light's energies are vertical ones, between the level and that band's edge. They're given where they lie in the gap and both charges keep the carrier on the defect, and don't show that it glows. A width is at half height, for a Gaussian. It takes one vibration along the line for all those in the cell, and so is narrower than they would give wherever soft and stiff ones both take part. A cross-section is for direct capture by many phonons alone, into one final structure, and is the coefficient over √(3kT/m), with the density-of-states mass. It leaves out capture through excited or hydrogen-like states, other vibrations, Auger capture and light, so a real one can be far larger. The carrier is taken to be in its band, though many oxides trap holes by themselves. A host's atom between the sites, with an empty site beside it, has sometimes just swung aside by about 1 Å, with its bonds whole. A small v is a vacancy.", "notes_with_values_in_HSE06_unless_they_name_another_method": ["Some of these results are doubtful; see the notes after them."], "band_gap_eV": {"HSE06": 5.3, "DD-r²SCAN": 5.59, "HISS": 6.02, "r²SCAN": 4.36}, "level_above_valence_band_eV": {"HSE06": 0.56, "DD-r²SCAN": 0.47, "HISS": 0.5, "r²SCAN": 0.22}, "distance_between_the_minima_u½Å": {"HSE06": 0.36, "DD-r²SCAN": 0.32, "HISS": 0.36, "r²SCAN": 0.33}, "longest_move_of_an_atom_Å": {"HSE06": 0.05, "DD-r²SCAN": 0.05, "HISS": 0.07, "r²SCAN": 0.05}, "states": [{"charge": 1, "net_spin_μB": 0, "structure_in_HSE06": "One H lies between the sites, with 1 C at 1.06 Å. A 4-fold site of C is empty, 0.63 Å from the H.", "relaxation_energy_eV": {"HSE06": 0.13, "DD-r²SCAN": 0.13, "HISS": 0.17, "r²SCAN": 0.11}, "phonon_energy_meV": {"HSE06": 94, "DD-r²SCAN": 105, "HISS": 106, "r²SCAN": 95}, "Huang_Rhys_factor": {"HSE06": 1.4, "DD-r²SCAN": 1.3, "HISS": 1.6, "r²SCAN": 1.2}}, {"charge": 0, "net_spin_μB": 1, "structure_in_HSE06": "One H lies between the sites, with 1 C at 1.07 Å. A 4-fold site of C is empty, 0.59 Å from the H.", "relaxation_energy_eV": {"HSE06": 0.13, "DD-r²SCAN": 0.15, "HISS": 0.2, "r²SCAN": 0.12}, "phonon_energy_meV": {"HSE06": 94, "DD-r²SCAN": 111, "HISS": 115, "r²SCAN": 97}, "Huang_Rhys_factor": {"HSE06": 1.4, "DD-r²SCAN": 1.4, "HISS": 1.7, "r²SCAN": 1.2}}], "electron_capture": {"reaction": "v_C–H_i(+1) + e⁻ → v_C–H_i(0)", "centre": "attractive", "energy_released_eV": {"HSE06": 4.73, "DD-r²SCAN": 5.12, "HISS": 5.52, "r²SCAN": 4.14}, "barrier_on_the_curves_eV": {"HSE06": "over 2.5", "DD-r²SCAN": "over 2.5", "HISS": "over 2.5", "r²SCAN": "over 2.5"}, "Marcus's_barrier_eV": {"HSE06": "over 2.5", "DD-r²SCAN": "over 2.5", "HISS": "over 2.5", "r²SCAN": "over 2.5"}, "emitted_light_eV": {"HSE06": 4.6, "DD-r²SCAN": 4.97, "HISS": 5.32, "r²SCAN": 4.02}, "its_width_at_0_K_eV": {"HSE06": 0.26, "DD-r²SCAN": 0.3, "HISS": 0.35, "r²SCAN": 0.25}, "absorbed_light_that_frees_the_carrier_eV": {"HSE06": 4.87, "DD-r²SCAN": 5.25, "HISS": 5.69, "r²SCAN": 4.26}, "doubts_on_the_cross_section": "In HSE06 the capture releases over three times its relaxation energy, where one vibration gives far too little, and other routes usually take over. An attractive centre often captures much faster through its hydrogen-like states.", "direct_multiphonon_cross_section_at_300_K_cm²": {"HSE06": "under 1e-24", "DD-r²SCAN": "under 1e-24", "HISS": "under 1e-24", "r²SCAN": "under 1e-24"}, "in_HSE06": {"coupling_eV_per_u½Å": 0.021, "coupling_taken_at": "v_C–H_i(0)", "Sommerfeld_factor_at_300_K": 17.0}}, "hole_capture": {"reaction": "v_C–H_i(0) + h⁺ → v_C–H_i(+1)", "centre": "neutral", "energy_released_eV": {"HSE06": 0.56, "DD-r²SCAN": 0.47, "HISS": 0.5, "r²SCAN": 0.22}, "barrier_rests_on_an_extended_curve_in": "DD-r²SCAN and HISS", "barrier_on_the_curves_eV": {"r²SCAN": 0.03}, "Marcus's_barrier_eV": {"HSE06": 0.35, "DD-r²SCAN": 0.19, "HISS": 0.14, "r²SCAN": 0.02}, "emitted_light_eV": {"HSE06": 0.43, "DD-r²SCAN": 0.33, "HISS": 0.33, "r²SCAN": 0.1}, "its_width_at_0_K_eV": {"HSE06": 0.24, "DD-r²SCAN": 0.24}, "absorbed_light_that_frees_the_carrier_eV": {"HSE06": 0.7, "DD-r²SCAN": 0.62, "HISS": 0.7, "r²SCAN": 0.34}, "doubts_on_the_cross_section": "In HSE06 the capture releases over three times its relaxation energy, where one vibration gives far too little, and other routes usually take over.", "direct_multiphonon_cross_section_at_300_K_cm²": {"HSE06": 1.4e-16, "DD-r²SCAN": 5.9e-16, "HISS": 8.9e-16, "r²SCAN": 3.2e-15}, "its_range_among_the_hybrids_in_decades": 0.8, "in_HSE06": {"coupling_eV_per_u½Å": 0.1, "coupling_taken_at": "v_C–H_i(+1)", "Sommerfeld_factor_at_300_K": 1.0, "coefficient_at_300_K_cm³_per_s": 2e-09, "cross_section_cm²": {"150 K": 1.8e-16, "450 K": 1.4e-16}, "its_activation_energy_near_300_K_eV": 0.0}}, "agreement_between_methods": {"the_level_lies": {"in the gap's lower half": "HSE06, DD-r²SCAN, HISS and r²SCAN"}, "the_lower_barrier_on_the_curves_is": {"the hole's": "HSE06, DD-r²SCAN, HISS and r²SCAN"}, "the_electron's_capture_is": {"inverted": "HSE06, DD-r²SCAN, HISS and r²SCAN"}, "the_hole's_capture_is": {"inverted": "HSE06, DD-r²SCAN, HISS and r²SCAN"}, "range_of_λ_among_the_hybrids_as_percent_of_its_mean": 34}, "atoms_in_HSE06": {"orbital_that_takes_the_carrier": "By Löwdin's projections at x = 0.5 and one k-point, which can make like atoms differ, it has 44% on C4 (mostly p) and 20% on C3 (mostly p), and 6% on the half of the atoms that is furthest from the defect.", "bonds_and_near_distances_that_change_most_Å_from_+1_to_0": ["C1–C4 2.795 → 2.750", "C1–C3 2.785 → 2.750", "C5–C11 1.584 → 1.551", "C1–C2 2.785 → 2.753", "C10–C6 1.584 → 1.559", "C7–C9 1.576 → 1.551", "C8–C4 1.469 → 1.488", "C12–C8 1.570 → 1.551", "C1–H1 1.055 → 1.074"], "shortest_distances_between_a_vacancy's_neighbours_Å": ["C–C 2.75 → 2.75 (2.52 in the perfect crystal)", "C–C 2.76 → 2.75 (2.52 in the perfect crystal)", "C–C 2.78 → 2.75 (2.52 in the perfect crystal)", "C–C 2.78 → 2.75 (2.52 in the perfect crystal)", "C–C 2.79 → 2.75 (2.52 in the perfect crystal)", "C–C 2.76 → 2.79 (2.52 in the perfect crystal)"], "columns": "atom | place at x = 0, in Å from the defect's middle | move to x = 1, in Å | moments at x = 0 and 1, in μB", "nearest_atoms": ["H1 | 0.18 -0.18 0.18 | -0.01 0.05 -0.02 | 0.00 0.03", "C1 | 0.79 -0.79 0.79 | -0.01 0.02 -0.01 | 0.00 0.03", "C2 | -1.18 -0.77 -1.18 | 0.01 0.00 0.01 | -0.22 -0.43", "C3 | 0.77 1.18 -1.18 | 0.03 -0.02 -0.01 | 0.22 0.50", "C4 | -1.19 1.19 0.78 | 0.00 -0.03 0.01 | 0.00 0.50", "C5 | -1.94 0.17 1.57 | -0.03 0.01 0.03 | 0.00 0.03", "C6 | -0.17 1.94 1.57 | -0.01 0.01 0.02 | 0.00 0.03", "C7 | 1.58 0.17 -1.95 | 0.02 0.01 -0.02 | 0.01 0.03", "C8 | -1.96 1.96 -0.19 | -0.01 0.00 0.01 | 0.00 0.04", "C9 | 2.49 1.08 -2.86 | 0.01 -0.01 -0.01 | 0.01 0.04", "C10 | -1.08 2.86 2.49 | 0.01 0.00 0.00 | 0.00 0.03", "C11 | -2.86 1.08 2.49 | -0.01 -0.01 0.01 | 0.00 0.04", "C12 | -2.87 2.87 0.71 | 0.00 -0.01 -0.01 | 0.00 0.04"]}, "curves_in_HSE06": {"columns": "x | Q in u½Å | the cell's energy in eV above its own minimum, of v_C–H_i(+1) | of v_C–H_i(0). Brackets mark a point that the curve leaves out, as one charge's electrons are changing their state there or before it, and a dash one that wasn't obtained.", "points": ["-4.41 | -1.58 | 2.596 | 3.784", "-3.23 | -1.16 | 1.397 | 2.332", "-2.11 | -0.76 | 0.598 | 1.272", "-1.02 | -0.36 | 0.140 | 0.541", "0.00 | 0.00 | 0.000 | 0.134", "0.25 | 0.09 | 0.008 | 0.076", "0.50 | 0.18 | 0.034 | 0.034", "0.75 | 0.27 | 0.075 | 0.008", "1.00 | 0.36 | 0.131 | 0.000", "2.02 | 0.72 | 0.503 | 0.142", "3.09 | 1.11 | 1.166 | 0.604", "4.17 | 1.50 | 2.113 | 1.405", "5.29 | 1.90 | (3.342) | 2.606"]}, "host_crystal": {"primitive_cell_Å": ["0.0000 1.7799 -1.7799", "-1.7799 -1.7799 0.0000", "0.0000 1.7799 1.7799"], "supercell_matrix": [[-3, 0, 3], [-3, 0, -3], [-3, -6, -3]], "nearest_image_Å": 10.7, "means_over_directions_in_r²SCAN": {"optical_permittivity": 5.78, "static_permittivity": 5.78}, "masses_of_one_band_and_valley_in_HSE06": {"electron": {"density_of_states": 0.48, "harmonic_mean": 0.37}, "hole": {"density_of_states": 0.61, "harmonic_mean": 0.33}}}, "notes_on_the_results": {"notes_with_values_in_HSE06_unless_they_name_another_method": ["v_C–H_i(0) has opposed moments, and may be a broken-symmetry stand-in for its true spin state.", "In DD-r²SCAN v_C–H_i(+1) changes its electronic state on the way to the valence band, probably as its remaining electron hops to the carrier's atom. Its curve is extended from before that change."]}, "run_times": ["HSE06 relaxation and search for lower electronic states in our DFT code, 3 runs (216 atoms): 31 to 98 s each on one H100.", "HSE06 in our DFT code: both charges' relaxations, the points of both curves, and the searches for lower electronic states (216 atoms): 441 s on one H100.", "HSE06 relaxation of the perfect supercell, and band edges in the primitive cell, in our DFT code (216 atoms): 11 s on one H200.", "HSE06 electron–phonon couplings with the band edges in our DFT code (216 atoms): 222 s on one H100.", "DD-r²SCAN in our DFT code: both charges' relaxations, the points of both curves, and the searches for lower electronic states (216 atoms): 422 s on one H100.", "DD-r²SCAN relaxation of the perfect supercell, and band edges in the primitive cell, in our DFT code (216 atoms): 16 s on one H200.", "HISS in our DFT code: both charges' relaxations, the points of both curves, and the searches for lower electronic states (216 atoms): 387 s on one H100.", "HISS relaxation of the perfect supercell, and band edges in the primitive cell, in our DFT code (216 atoms): 32 s on one H200.", "r²SCAN in our DFT code: both charges' relaxations, the points of both curves, and the searches for lower electronic states (216 atoms): 2,609 s on 32 vCPUs (AMD EPYC 9755).", "r²SCAN relaxation of the perfect supercell, and band edges in the primitive cell, in our DFT code (216 atoms): 22 s on 32 vCPUs (AMD EPYC)."]}